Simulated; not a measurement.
{"material": "amorphous Zr₀.₉Mg₀.₁O₁.₉ on 4H-SiC", "family": "amorphous insulators on GaN and silicon carbide", "design": {"channel": "4H-SiC", "host": "Zr", "guest": "Mg", "share": 0.1, "nitrogen": 0}, "what": "one cell of amorphous Zr₀.₉Mg₀.₁O₁.₉", "formula": "Mg4Zr32O68", "method": "Quenched from the melt with the learned potential PET-MAD, which also gave the vibrations, and relaxed with its cell in r²SCAN (our DFT code). The gap with vibrations is from one snapshot, so its difference from the gap at rest is noisy. A gap is at Γ. It passes over one filled level for every 20 anions, and up to as many empty ones that are spread over fewer than ten atoms. The optical permittivity is from r²SCAN in VASP.", "check_against_measurements": {"summary": "Barriers for holes were compared with 18 photoemission values from three groups, mostly of simple oxides on GaN. A change of insulator within one group's values was 0.63 eV off, against 1.03 eV for predicting no change, but among the metal oxides alone it was hardly better than predicting no change. Barriers for electrons failed the same check (1.6 eV off, no better than no change), and oxynitrides, the interface's own dipole and the other properties are unchecked.", "properties": {"barrier for holes": {"bar": "missed, with an error in a change of 0.63 eV, where 0.5 was allowed and predicting no change gives 1.03", "least_change_taken_as_resolved": "0.65 eV"}}, "failed": {"barrier for electrons": "an error in a change of 1.63 eV, against a bar of 0.50 and 1.60 for predicting no change"}}, "known_limit": "Against 12 measured cases on GaN and SiC, ten of this method's conduction edges were within about 0.8 eV, as often high as low. MgO's was about 3 eV too low, and that of an oxide of Al and Ti 1.5 eV too high. So a change in the barrier for electrons between insulators was no better than predicting none.", "caveats": ["By our own rule, a cell is partly crystallised if its cations' strongest Bragg peak is over half a perfect crystal's. Glassy ones have 0.15 to 0.4 of it, and some lie between.", "The hybrid's gaps of these glasses can miss those of real films by about 2 eV either way. Silica's is 9.9 eV against a measured 8.9 (Afanas'ev and Stesmans, 2000), and MgO's barriers on GaN are 2.3 eV for holes and 0.1 for electrons, against a measured 1.2 and 2.8 (Supardan and colleagues, 2019)."], "quench_ps": 13.8, "partly_crystallised": false, "density_g_cm3": 5.195, "optical_permittivity_zz": 4.466, "gap_ev": {"r2scan": 4.264, "hse06": 5.354, "dielectric_dependent_pbe0": 5.871, "dielectric_dependent_pbe0_with_vibrations": 5.621}, "cations": {"Mg": {"anions_around": 5.5, "median_bond_angstrom": 2.07}, "Zr": {"anions_around": 6.5, "median_bond_angstrom": 2.129}}, "largest_force_left_ev_angstrom": 0.037, "structure_from_learned_potential": {"lattice_angstrom": [[10.987, 0.0, 0.0], [0.0, 10.987, 0.0], [0.0, 0.0, 10.987]], "sites_fractional": [["O", 0.9481, 0.9815, 0.0678], ["Zr", 0.8297, 0.1682, 0.4543], ["Zr", 0.5233, 0.5907, 0.0132], ["O", 0.0181, 0.7986, 0.5114], ["Zr", 0.0821, 0.626, 0.7392], ["O", 0.5624, 0.1657, 0.05], ["O", 0.5915, 0.9334, 0.9576], ["Zr", 0.0814, 0.3369, 0.3931], ["O", 0.9713, 0.3427, 0.2459], ["O", 0.1525, 0.1362, 0.6213], ["Zr", 0.4197, 0.6613, 0.2863], ["O", 0.4251, 0.7549, 0.9512], ["O", 0.2127, 0.3253, 0.8263], ["O", 0.4849, 0.7036, 0.6981], ["Zr", 0.4141, 0.353, 0.8451], ["Zr", 0.2494, 0.9338, 0.9176], ["O", 0.6297, 0.1196, 0.3982], ["O", 0.3747, 0.8375, 0.2536], ["Zr", 0.084, 0.2941, 0.6931], ["O", 0.5077, 0.4882, 0.1945], ["O", 0.7497, 0.3488, 0.4502], ["Zr", 0.0019, 0.8091, 0.1295], ["O", 0.8218, 0.1148, 0.2677], ["O", 0.6007, 0.6421, 0.3594], ["O", 0.583, 0.4181, 0.9569], ["O", 0.4323, 0.9287, 0.5554], ["O", 0.6598, 0.8553, 0.4498], ["O", 0.7108, 0.1649, 0.5995], ["O", 0.0303, 0.1521, 0.3793], ["O", 0.9444, 0.2442, 0.8014], ["Zr", 0.5684, 0.0982, 0.8812], ["Zr", 0.3264, 0.7798, 0.6364], ["Zr", 0.3861, 0.2163, 0.3913], ["O", 0.7022, 0.7905, 0.678], ["O", 0.4876, 0.3735, 0.4364], ["O", 0.4379, 0.1218, 0.2507], ["O", 0.9178, 0.9477, 0.7751], ["Zr", 0.3245, 0.0647, 0.654], ["O", 0.9019, 0.0054, 0.5249], ["Zr", 0.874, 0.8427, 0.6374], ["O", 0.6015, 0.9906, 0.7305], ["O", 0.9537, 0.2933, 0.5389], ["O", 0.0018, 0.5043, 0.4405], ["O", 0.9083, 0.6876, 0.044], ["O", 0.3324, 0.6097, 0.1227], ["Zr", 0.64, 0.1177, 0.214], ["Mg", 0.5204, 0.3288, 0.102], ["O", 0.1355, 0.0736, 0.8938], ["Zr", 0.9562, 0.4959, 0.1284], ["Zr", 0.0902, 0.9904, 0.4721], ["Zr", 0.5701, 0.8158, 0.8212], ["O", 0.3704, 0.9216, 0.776], ["Zr", 0.2826, 0.9982, 0.2329], ["Zr", 0.9376, 0.0799, 0.8963], ["O", 0.1639, 0.8121, 0.0351], ["Zr", 0.9919, 0.1254, 0.1895], ["O", 0.762, 0.3988, 0.7101], ["O", 0.6587, 0.3081, 0.2159], ["Zr", 0.853, 0.4687, 0.5638], ["Zr", 0.607, 0.6865, 0.5491], ["O", 0.1002, 0.5707, 0.9043], ["O", 0.4176, 0.6793, 0.4863], ["O", 0.3513, 0.9839, 0.0543], ["O", 0.7592, 0.1456, 0.9105], ["Zr", 0.2528, 0.6498, 0.9645], ["Zr", 0.6586, 0.4561, 0.3177], ["O", 0.6556, 0.6701, 0.9061], ["O", 0.1024, 0.9359, 0.2841], ["Mg", 0.4898, 0.8705, 0.0918], ["O", 0.8122, 0.5463, 0.2586], ["O", 0.2502, 0.3092, 0.3124], ["Zr", 0.9616, 0.6735, 0.3854], ["Zr", 0.1737, 0.263, 0.0038], ["O", 0.2676, 0.0682, 0.4137], ["Mg", 0.2856, 0.4429, 0.1875], ["Zr", 0.5991, 0.3247, 0.6016], ["Zr", 0.7622, 0.3278, 0.8741], ["O", 0.9854, 0.2196, 0.034], ["O", 0.6443, 0.5106, 0.5576], ["O", 0.5867, 0.2709, 0.7883], ["O", 0.2248, 0.6185, 0.6123], ["Zr", 0.3339, 0.4948, 0.5242], ["O", 0.0512, 0.6416, 0.2237], ["O", 0.1298, 0.4223, 0.0901], ["Zr", 0.5942, 0.0105, 0.5463], ["O", 0.8482, 0.4587, 0.9753], ["O", 0.2954, 0.5372, 0.3481], ["O", 0.2141, 0.7578, 0.8034], ["O", 0.2042, 0.915, 0.5979], ["Mg", 0.8287, 0.6311, 0.8999], ["O", 0.3891, 0.1536, 0.8175], ["O", 0.0034, 0.4695, 0.6838], ["O", 0.177, 0.1332, 0.1464], ["O", 0.6302, 0.9355, 0.2007], ["O", 0.2028, 0.3691, 0.5454], ["O", 0.4573, 0.1668, 0.5671], ["O", 0.3783, 0.5305, 0.8946], ["Zr", 0.6935, 0.788, 0.2762], ["O", 0.4337, 0.4104, 0.6688], ["O", 0.9188, 0.6998, 0.7529], ["O", 0.8747, 0.8061, 0.2768], ["O", 0.8203, 0.654, 0.5086], ["O", 0.3488, 0.3232, 0.0388], ["O", 0.5688, 0.7154, 0.1494]]}, "structure_after_r2scan": {"lattice_angstrom": [[10.581, 0.181, 0.191], [0.181, 11.064, -0.147], [0.191, -0.147, 11.215]], "sites_fractional": [["O", 0.9512, 0.9981, 0.064], ["Zr", 0.8416, 0.1685, 0.4546], ["Zr", 0.5074, 0.6109, 0.9855], ["O", 0.0379, 0.7956, 0.4986], ["Zr", 0.076, 0.6221, 0.7589], ["O", 0.5665, 0.1651, 0.0605], ["O", 0.603, 0.9372, 0.9461], ["Zr", 0.094, 0.3303, 0.3951], ["O", 0.9769, 0.3289, 0.239], ["O", 0.1633, 0.1421, 0.6328], ["Zr", 0.4183, 0.6571, 0.2843], ["O", 0.4227, 0.7724, 0.9426], ["O", 0.2055, 0.3279, 0.833], ["O", 0.4952, 0.7079, 0.6847], ["Zr", 0.4052, 0.3663, 0.8467], ["Zr", 0.2545, 0.8878, 0.9228], ["O", 0.603, 0.1163, 0.3989], ["O", 0.3825, 0.8328, 0.2457], ["Zr", 0.0884, 0.3011, 0.6937], ["O", 0.4939, 0.4706, 0.2231], ["O", 0.754, 0.3402, 0.4505], ["Zr", 0.9853, 0.8298, 0.1421], ["O", 0.8276, 0.1085, 0.2766], ["O", 0.6041, 0.6429, 0.3447], ["O", 0.5671, 0.4322, 0.9522], ["O", 0.4379, 0.9262, 0.5588], ["O", 0.6551, 0.8513, 0.4252], ["O", 0.7116, 0.1601, 0.5931], ["O", 0.0385, 0.1518, 0.3761], ["O", 0.94, 0.2486, 0.7971], ["Zr", 0.5742, 0.1075, 0.8909], ["Zr", 0.3192, 0.7731, 0.6371], ["Zr", 0.4037, 0.1968, 0.4023], ["O", 0.6997, 0.8357, 0.6466], ["O", 0.4899, 0.3653, 0.4461], ["O", 0.4388, 0.1105, 0.246], ["O", 0.9197, 0.9578, 0.7699], ["Zr", 0.33, 0.0588, 0.6731], ["O", 0.9122, 0.0052, 0.5243], ["Zr", 0.8906, 0.8464, 0.6325], ["O", 0.5741, 0.0119, 0.732], ["O", 0.9608, 0.2943, 0.5403], ["O", 0.0037, 0.4962, 0.4276], ["O", 0.8356, 0.749, 0.0796], ["O", 0.3423, 0.608, 0.1244], ["Zr", 0.6411, 0.1103, 0.2171], ["Mg", 0.5351, 0.3371, 0.0998], ["O", 0.1537, 0.0459, 0.885], ["Zr", 0.9454, 0.4757, 0.1349], ["Zr", 0.1012, 0.9846, 0.4646], ["Zr", 0.5666, 0.8321, 0.8045], ["O", 0.3707, 0.908, 0.7749], ["Zr", 0.291, 0.9938, 0.2307], ["Zr", 0.9471, 0.0843, 0.8926], ["O", 0.1491, 0.7906, 0.0422], ["Zr", 0.9959, 0.1443, 0.1826], ["O", 0.7515, 0.405, 0.7006], ["O", 0.6688, 0.3022, 0.2196], ["Zr", 0.8524, 0.4718, 0.5579], ["Zr", 0.6137, 0.6998, 0.5283], ["O", 0.028, 0.5909, 0.9303], ["O", 0.4137, 0.677, 0.4825], ["O", 0.3461, 0.982, 0.0498], ["O", 0.7645, 0.1597, 0.9162], ["Zr", 0.193, 0.6007, 0.0239], ["Zr", 0.6502, 0.448, 0.3281], ["O", 0.6528, 0.6785, 0.8828], ["O", 0.1059, 0.9308, 0.2794], ["Mg", 0.5026, 0.8714, 0.0817], ["O", 0.8146, 0.5421, 0.2621], ["O", 0.2688, 0.3016, 0.3199], ["Zr", 0.976, 0.6704, 0.3805], ["Zr", 0.2221, 0.1996, 0.9857], ["O", 0.2734, 0.06, 0.4108], ["Mg", 0.3022, 0.4276, 0.199], ["Zr", 0.5993, 0.3239, 0.605], ["Zr", 0.7659, 0.3364, 0.8636], ["O", 0.0226, 0.2206, 0.0166], ["O", 0.6488, 0.5167, 0.5329], ["O", 0.5864, 0.2726, 0.7921], ["O", 0.2222, 0.6101, 0.6222], ["Zr", 0.3351, 0.4937, 0.5195], ["O", 0.0396, 0.6445, 0.1995], ["O", 0.1402, 0.4513, 0.1053], ["Zr", 0.6049, 0.9994, 0.5467], ["O", 0.8318, 0.4569, 0.9883], ["O", 0.2804, 0.5422, 0.3524], ["O", 0.1971, 0.7556, 0.7992], ["O", 0.2054, 0.9188, 0.6005], ["Mg", 0.8321, 0.6529, 0.9255], ["O", 0.3795, 0.1617, 0.8479], ["O", 0.9971, 0.4756, 0.6832], ["O", 0.1851, 0.1343, 0.1545], ["O", 0.6416, 0.9291, 0.1864], ["O", 0.205, 0.3672, 0.5444], ["O", 0.4501, 0.1686, 0.582], ["O", 0.3359, 0.5387, 0.9019], ["Zr", 0.7052, 0.7719, 0.2441], ["O", 0.4338, 0.4195, 0.6743], ["O", 0.9148, 0.7122, 0.7529], ["O", 0.8819, 0.8102, 0.3004], ["O", 0.8327, 0.6609, 0.5135], ["O", 0.3543, 0.3194, 0.0388], ["O", 0.5692, 0.7004, 0.1315]]}, "run_times": ["r²SCAN and HSE06 on the channel's crystal in our DFT code (8 atoms): 8 s on 16 vCPUs (Intel Xeon).", "melt, quench and vibrations of the glass with PET-MAD, 6 runs (104 atoms): 2,527 to 2,628 s each on 4 vCPUs (AMD EPYC).", "r²SCAN relaxation of the glass in our DFT code, 6 runs (104 atoms): 164 to 568 s each on 16 vCPUs (AMD EPYC).", "levels of the glass in our DFT code, once with HSE06 and twice with dielectric-dependent PBE0, 6 runs (104 atoms): 197 to 679 s each on 16 vCPUs (AMD EPYC, Intel Xeon).", "melt and quench of the insulator on the channel with PET-MAD, 10 runs (273 atoms): 1,093 to 2,692 s each on 16 vCPUs (AMD EPYC).", "r²SCAN relaxation of the stack in our DFT code, 10 runs (369 atoms): 146 to 376 s each on 16 vCPUs (AMD EPYC, Intel Xeon)."]}